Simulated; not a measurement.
{"step": "Ir(cyclo[C(CH2CH2)CHCHCHCH])(cod)* → Ir(cod)* + cyclo[C(CH2CH2)CHCHCHCH]*", "abbreviations": {"cod": "1,5-cyclooctadiene, C8H12"}, "face": "Ir(100)", "about": "Part of a network of reactions for the thermal atomic layer deposition of Ir on itself. The slab was cut from the crystal at rev-vdW-DF2's lattice (a = 3.859 Å), and is 7.7 Å thick, with its lowest 60% of atoms held. In rev-vdW-DF2 its surface energy is 22% above that of the lowest face that was tried, (111). In rev-vdW-DF2's tests of this slab with Cl, CO and an adatom, a finer k-mesh than the energies' moved an energy of adsorption by up to 0.009 eV (0.5%), a wider cell (where the site was the same) by 0.02 eV (0.9%), and more held layers by 0.06 eV (3.3%), where the percentages are of those energies' mean size. This face is as it was cut. A real clean Ir(100) takes on a denser, nearly hexagonal top layer, which many adsorbates undo, and which wasn't calculated.", "method": "Plane-wave PAW DFT in our DFT code. rev-vdW-DF2 made the structures and vibrations, from starts that learned potentials proposed, and r²SCAN+rVV10, optB88-vdW and RPBE are single points on those structures. optB88-vdW is close kin to rev-vdW-DF2, so their agreement shows little, and RPBE has no dispersion, so it binds large fragments too weakly. A star marks what is adsorbed. Each fragment is alone in its cell on a clean face, where a film that grows is crowded and rough. Energies are electronic, with no zero-point energy unless they say so. The slab is Ir125, with its lowest 75 atoms held, in a cell of 1.86 nm² by 27.5 Å, with a dipole correction. Its k-mesh is 2×2 shifted for structures and 3×3 shifted for energies, which are extrapolated from a Gaussian smearing of 0.2 eV. Each energy had a search for lower electronic states. rev-vdW-DF2's also tested for a magnet, and the other methods have spin only where it found one. Wavenumbers are with the slab held still, so by the reduced mass the stretch of a bond to one of its atoms is too low, by up to about half where that atom is much the lighter. Reactants and products are each at their lowest found, and apart, from runs that aren't among those timed here. Atoms count as bonded within 1.22 times the sum of their covalent radii plus 0.1 Å, and hollows of different stacking aren't told apart.", "search": "The learned potential PET-MAD began 32 scans, and refined the lowest, which it also tried at 24 other places. Another learned potential climbed from 32 copies of the lowest tops. A second search began from a low pose of Ir(cyclo[C(CH2CH2)CHCHCHCH])(cod)* that DFT had relaxed. DFT tried 3 of the lowest paths, and a lower one may exist. Moves between sites and conformers are taken to be faster than the step. One calculator jumped between all these structures, which is the likely cause of any warning on its trajectory's energy.", "known_errors": ["Against 15 barriers of small molecules on Ru, Rh, Ir and NiAl, derived from measurements (three are those of functionals that match molecular beams, one of them RPBE), the mean absolute error was 0.41 eV (46% of the mean size) in rev-vdW-DF2, 0.50 (55%) in r²SCAN+rVV10, 0.35 (39%) in optB88-vdW and 0.16 (18%) in RPBE. On average rev-vdW-DF2 put the 7 from the gas 0.56 eV (77%) too low, the 5 splittings on the surface 0.29 eV (31%) too low and the 3 recombinations 0.28 eV (22%) too high. In rev-vdW-DF2, 29 differences between them of over 0.2 eV (0.87 on average) were 58% off, and 86% had the right sign. So rev-vdW-DF2 missed our pass mark (0.2 eV and 25%, with differences under 50% off and 85% right in sign). RPBE met it. Trends between faces are barely tested. No measured case had a halogen, a precursor or a large ligand, or was on Mo or a silicide.", "In all 26 whole reactions that were checked against tabulated enthalpies (of metal halides, carbonyls and RuO₄), all four methods put the way from the gaseous precursor to the film too far uphill, by a mean 1.6 to 1.9 eV a molecule (47% to 57% of the mean size). Their spread doesn't show this error, and how it's shared among the steps is unknown.", "A random 162 steps were searched again on PET-MAD alone, about three times as hard and from another seed. In rev-vdW-DF2 its top was over 0.1 eV lower (about 14% of a typical barrier) in 24, and that much higher in 11. Only 10 of the lower ones were converged saddles that lead to the products, and those were at most 0.5 eV lower.", "As a test of the program alone, VASP made r²SCAN+rVV10 single points on the same structures for 1099 steps of smaller fragments without spin. Its barriers differed from our DFT code's by a mean 0.004 eV (0.6% of their mean size), and by at most 0.03."], "outcome": "On the lowest proposed path DFT found no saddle, and its start relaxed straight to the products. The top is no stationary point: DFT relaxed it with its reacting coordinates held where PET-MAD's path was highest, and with springs on any other bond within the adsorbate that was about to part.", "top_above_the_reactants_eV": {"r²SCAN+rVV10": 0.59, "optB88-vdW": 0.54, "RPBE": 0.23}, "reaction_energy_eV": {"rev-vdW-DF2": -1.09, "r²SCAN+rVV10": -1.08, "optB88-vdW": -1.14, "RPBE": -1.59, "range": "0.51 eV, 42% of their mean size (0.06 eV without RPBE)", "signs": "agree"}, "rates": {"about": "By transition-state theory, at kT/h over the highest in free energy of the top and the two sides, with no tunnelling, diffusion or count of equivalent paths. Where two fragments meet, a constant is per site, and is to be multiplied by both coverages. The adsorbate's atoms vibrate harmonically on a rigid slab, with imaginary modes and those under 50 cm⁻¹ raised to that, which understates the entropy of what is loosely bound.", "°C": [200, 300, 400], "forward": {"rev-vdW-DF2_zero_point_change_to_the_top_eV": -0.04, "rev-vdW-DF2_prefactor_over_the_top_at_300_°C_per_s": "3.5e+12", "log10_rate_constant_per_s": {"rev-vdW-DF2": [6.9, 7.9, 8.6], "r²SCAN+rVV10": [6.7, 7.7, 8.4], "optB88-vdW": [7.2, 8.2, 8.8], "RPBE": [10.6, 10.9, 11.2], "range": [3.9, 3.2, 2.8], "range_without_RPBE": [0.5, 0.5, 0.4]}}, "backward": {"rev-vdW-DF2_zero_point_change_to_the_top_eV": -0.04, "rev-vdW-DF2_prefactor_over_the_top_at_300_°C_per_s": "9.2e+11", "log10_rate_constant_per_s": {"rev-vdW-DF2": [-5.4, -2.4, -0.3], "r²SCAN+rVV10": [-5.5, -2.5, -0.3], "optB88-vdW": [-5.5, -2.5, -0.4], "RPBE": [-7.0, -3.7, -1.4], "range": [1.6, 1.3, 1.1], "range_without_RPBE": [0.1, 0.1, 0.1]}}}, "in_rev-vdW-DF2": {"apart": {"Ir(cyclo[C(CH2CH2)CHCHCHCH])(cod)*": "Ir to 4 Ir; C to 1 Ir (×5)", "Ir(cod)*": "Ir to 4 Ir", "cyclo[C(CH2CH2)CHCHCHCH]*": "C to 1 Ir (×6)"}, "along_the_path": {"top": {"eV_against_the_top_on_the_structures_mesh": 0.0, "parting_Ir1–C13_Å": 3.29, "bonded": "Ir to 2 Ir; C to 2 Ir; H to 1 Ir; C to 1 Ir (×5)"}, "after": {"eV_against_the_top_on_the_structures_mesh": 0.08, "parting_Ir1–C13_Å": 2.83, "bonded": "Ir to 3 Ir; C to 2 Ir; H to 1 Ir; C to 1 Ir (×5)"}}, "at_the_top": {"bonds_to_the_slab_Å": {"Ir1–Ir(s)": [2.46, 2.73], "C2–Ir(s)": [2.1, 2.44], "H4–Ir(s)": [1.84], "C8–Ir(s)": [2.26], "C9–Ir(s)": [2.11], "C11–Ir(s)": [2.18], "C13–Ir(s)": [2.16], "C15–Ir(s)": [2.22]}, "own_bonds_Å": {"C2–H4": 1.21, "C2–C5": 1.53, "C5–C8": 1.5, "C8–C9": 1.48, "C9–C11": 1.5, "C11–C13": 1.5, "C8–C15": 1.44, "C13–C15": 1.48, "Ir1–C17": 2.14, "Ir1–C19": 2.13, "C17–C19": 1.43, "C19–C21": 1.52, "C21–C24": 1.54, "Ir1–C27": 2.12, "C24–C27": 1.51, "Ir1–C29": 2.19, "C27–C29": 1.43, "C29–C31": 1.52, "C17–C34": 1.51, "C31–C34": 1.54}, "bader_charge_e": -0.06, "bader_charges_e": {"Ir1": 0.31, "C2": -0.19, "C5": 0.07, "C8": -0.07, "C9": -0.11, "C11": -0.1, "C13": -0.1, "C15": -0.1, "C17": -0.09, "C19": -0.08, "C21": 0.05, "C24": 0.05, "C27": -0.07, "C29": -0.11, "C31": 0.05, "C34": 0.05}, "work_function_eV": {"clean": 5.81, "with_it": 4.56}, "d_band_centre_of_the_bonded_atoms_when_clean_eV": -2.03, "largest_move_of_a_slab_atom_Å": 0.12, "wavenumbers_cm-1": "16i 38 53 61 75 108 114 147 156 168 177 232 241 242 300 315 334 355 379 382 436 446 457 462 468 494 555 559 592 617 669 672 713 744 770 784 805 814 817 832 838 852 859 871 881 892 896 926 945 950 959 961 975 980 992 1012 1021 1052 1069 1113 1132 1139 1154 1159 1167 1192 1200 1210 1211 1219 1244 1277 1278 1281 1296 1307 1312 1341 1347 1380 1398 1409 1415 1425 1434 1439 1461 1490 1886 2863 2896 2907 2942 2951 2954 2963 2965 2980 2983 2986 2990 2991 3002 3009 3011 3049 3074 3080", "structure_Å": "Ir1 0.00 0.00 2.19; C2 -0.57 -8.01 1.83; H3 -0.75 -8.98 2.32; H4 0.64 -8.04 1.84; C5 -0.94 -6.84 2.74; H6 -0.35 -6.90 3.69; H7 -2.00 -6.96 3.01; C8 -0.73 -5.48 2.14; C9 0.62 -4.87 2.02; H10 1.43 -5.28 2.64; C11 0.43 -3.38 2.00; H12 1.07 -2.82 2.69; C13 -1.04 -3.11 2.05; H14 -1.38 -2.31 2.70; C15 -1.71 -4.43 2.15; H16 -2.71 -4.54 2.58; C17 1.29 -0.66 3.76; H18 2.09 -1.29 3.35; C19 1.44 0.74 3.56; H20 2.31 1.05 2.97; C21 0.89 1.79 4.51; H22 1.58 2.65 4.53; H23 0.88 1.39 5.54; C24 -0.51 2.26 4.08; H25 -1.08 2.66 4.94; H26 -0.39 3.09 3.37; C27 -1.30 1.20 3.36; H28 -2.11 1.59 2.73; C29 -1.46 -0.15 3.81; H30 -2.37 -0.66 3.45; C31 -0.87 -0.67 5.12; H32 -0.85 0.15 5.85; H33 -1.54 -1.43 5.54; C34 0.54 -1.27 4.93; H35 0.45 -2.36 4.76; H36 1.13 -1.16 5.86; Ir(s) -1.67 0.21 0.03; Ir(s) 1.08 0.21 -0.02; Ir(s) -1.67 -8.01 0.05; Ir(s) 1.11 -8.00 0.06; Ir(s) -1.70 -5.29 0.11; Ir(s) 1.09 -5.25 0.00; Ir(s) 1.05 -2.55 0.08; Ir(s) -1.66 -2.52 0.06"}}, "notes": ["Whatever has over nine atoms other than H is in a wider cell than the rest. Each energy is taken against its own cell's clean slab.", "Another path has a saddle in rev-vdW-DF2, at +0.09 eV from this top."], "doubts": ["Some of these results are doubtful; see the notes after them."], "notes_on_the_results": {"doubts": ["Ir(cyclo[C(CH2CH2)CHCHCHCH])(cod)* has a ring that lies on the slab, and holds its Ir by only one carbon, so it's well on the way to splitting."]}, "run_times": ["a search for a fragment's poses with the learned potential PET-MAD (161 atoms): 2,848 s on 16 vCPUs (Intel Xeon).", "a search for a step's saddles with the learned potential PET-MAD, 2 runs (161 atoms): 2,929 to 4,526 s each on 16 vCPUs (AMD EPYC, Intel Xeon).", "rev-vdW-DF2 search for a saddle and its ends in our DFT code, with the learned potential PET-MAD choosing the steps, 2 runs (161 atoms): 2,111 to 15,060 s each on 16 vCPUs (AMD EPYC, Intel Xeon).", "rev-vdW-DF2 relaxation of a slab in our DFT code (125 atoms): 186 s on 16 vCPUs (Intel Xeon).", "a run of our DFT code that needed more memory, 2 runs (125 to 161 atoms): 365 to 657 s each on 16 vCPUs (Intel Xeon).", "rev-vdW-DF2 single point on a slab in our DFT code, with a search for lower electronic states, 2 runs (125 to 161 atoms): 451 to 1,316 s each on 32 vCPUs (AMD EPYC, Intel Xeon).", "r²SCAN+rVV10 single point on a slab in our DFT code, with a search for lower electronic states, 2 runs (125 to 161 atoms): 524 to 1,674 s each on 16 vCPUs (AMD EPYC, Intel Xeon).", "optB88-vdW single point on a slab in our DFT code, with a search for lower electronic states, 2 runs (125 to 161 atoms): 178 to 313 s each on 16 vCPUs (AMD EPYC, Intel Xeon).", "RPBE single point on a slab in our DFT code, with a search for lower electronic states, 2 runs (125 to 161 atoms): 165 to 249 s each on 16 vCPUs (AMD EPYC, Intel Xeon).", "rev-vdW-DF2 single point on a slab in our DFT code, with a search for lower electronic states (125 atoms): 92 s on 16 vCPUs (AMD EPYC).", "searches for saddles and their ends with a learned potential, and not DFT (161 atoms): 46 s on one shared H100.", "rev-vdW-DF2 force constants of an adsorbate by finite differences in our DFT code, 6 runs (161 atoms): 2,352 to 5,296 s each on 16 vCPUs (AMD EPYC, Intel Xeon)."]}